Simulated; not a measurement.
{"formula": "RbPbIrBr6", "space_group": "P-31c", "property": "relaxed structure and formation energy", "method": {"name": "r²SCAN+rVV10", "program": "dft"}, "notes": ["A learned potential took the relaxation's first steps, and DFT finished it. No distortion of lower symmetry was looked for, except any that an order of spins or orbitals brings, so the crystal may be unstable against one.", "The values with spin–orbit coupling rest on a further run, with no atom moved. All the others leave it out. In our tests on four compounds of Pb, formation energies lay 0.12 eV per atom below measured enthalpies on average without the coupling, and 0.03 below with it.", "The hull is built from a list of measured and predicted phases of these elements, in the same method. Most of those were relaxed by a learned potential and then loosely by DFT, which in a few left the potential's cell as it was.", "In our tests the cohesive energies of 22 transition metals missed by 0.4 eV per atom on average, and a compound carries its elements' errors in proportion.", "Without spin–orbit coupling, which lowers free atoms of Tl, Pb, Bi and Po, the cohesive energy is too high.", "The formation energy is relative to bcc Rb, fcc Pb, fcc Ir and solid Br₂.", "Our list of phases has no other structure of this formula, so none was compared.", "Without spin–orbit coupling, the gap in r²SCAN+rVV10 of a compound of Pb, Bi or Po can be far wider than the real one, as it is in PbTe and Bi₂Te₃.", "With spin–orbit coupling a gap in r²SCAN+rVV10 is usually too narrow, so it needn't be nearer the real one than the gap without."], "values": {"formation_energy_eV_per_atom": -0.896, "energy_above_hull_meV_per_atom": 88, "cohesive_energy_eV_per_atom": 3.17, "band_gap_eV": 1.96, "gap_is_direct": false, "least_direct_gap_eV": 2.03, "density_g_per_cm3": 5.08, "volume_Å3_per_atom": 35.02, "magnetic_order": "none", "formation_energy_with_spin_orbit_eV_per_atom": -0.867, "band_gap_with_spin_orbit_eV": 1.75, "least_direct_gap_with_spin_orbit_eV": 1.77, "dimensions_of_bonding": 3, "is_polar": false, "nearest_neighbours_Å": {"Ir–Br": 2.5, "Pb–Br": 3.04, "Rb–Br": 3.33}, "neighbours": {"Rb": "6 Br at 3.33 Å [RbBr₆ octahedron]", "Pb": "6 Br at 3.04 Å [PbBr₆ octahedron, angles 71 to 98°]", "Ir": "6 Br at 2.50 Å [IrBr₆ octahedron]", "Br": "1 Ir at 2.50 Å, 1 Pb at 3.04 Å and 1 Rb at 3.33 Å"}, "lowest_mixture_of_other_formulas": [{"formula": "RbPb2Br5", "space_group": "I4/mcm", "share_of_atoms": 0.444, "formation_energy_eV_per_atom": -1.324, "structure_is_from": "the Materials Project"}, {"formula": "IrBr3", "space_group": "C2/m", "share_of_atoms": 0.296, "formation_energy_eV_per_atom": -0.386, "structure_is_from": "the Materials Project"}, {"formula": "Rb3Ir2Br9", "space_group": "P6_3/mmc", "share_of_atoms": 0.259, "formation_energy_eV_per_atom": -1.089, "structure_is_by_analogy": true}], "energy_above_that_mixture_meV_per_atom": 88}, "structure": {"cell": {"a": 7.361, "c": 13.434}, "sites": [["Rb", "2b", 0, 0, 0], ["Pb", "2c", "1/3", "2/3", 0.25], ["Ir", "2d", "2/3", "1/3", 0.25], ["Br", "12i", 0.0547, 0.3984, 0.6397]], "relaxed_in": "r²SCAN+rVV10", "before_relaxation": {"source": "a calculated one from the Alexandria database", "space_group": "P-31c", "cell": {"a": 7.447, "c": 14.355}, "sites": [["Rb", "2b", 0, 0, 0], ["Pb", "2c", "1/3", "2/3", 0.25], ["Ir", "2d", "2/3", "1/3", 0.25], ["Br", "12i", 0.0552, 0.3982, 0.6464]]}}, "notes_on_the_results": {"notes": ["Through its 6 Br, Pb shares edges with 3 Ir. Through its 6 Br, Ir shares edges with 3 Pb. That count leaves out Rb.", "No moments survive from a start with parallel spins.", "The band gap is indirect, from Γ to M. The least direct gap lies at a point near k = (0.48, −0.23, 0.31). Here k is in the reciprocal axes of the conventional cell."], "on_the_method": {"known_error": "On compounds with a large volume per atom in our tests, it missed measured formation enthalpies by 0.06 eV per atom and volumes by 1.7% on average. Its competing phases and elements may have used any of our builds. Put on one zero, their energies agreed within 0.13 meV per atom in nine of ten, but about one magnetic run in fifty ended in another state."}}, "run_times": {"relaxation_and_ground_state": ["The learned potential PET-MAD, first guess at the structure, which DFT may not use (18 atoms): 11 s on 4 vCPUs (AMD EPYC).", "r²SCAN+rVV10 single point (18 atoms, 32 k-points, spin-polarised): 15 s on 16 vCPUs (Intel Xeon).", "r²SCAN+rVV10 single point (18 atoms, 12 k-points): 15 s on 4 vCPUs (Intel Xeon).", "r²SCAN+rVV10 relaxation, 3 runs (18 atoms): from 7 s (18 k-points, 2 steps) to 43 s (32 k-points, 7 steps) on 16 vCPUs (Intel Xeon), summing to 69 s.", "r²SCAN+rVV10 single point with band energies, 3 runs (18 atoms, 18 k-points): from 12 s (bands at 30 k-points) to 16 s (bands at 29 k-points) on 16 vCPUs (Intel Xeon), summing to 43 s.", "r²SCAN+rVV10+SOC single point with band energies, 2 runs (18 atoms, 12 k-points): 17 s (bands at 11 k-points) and 26 s (with a search for the band edges over many further k-points) on 16 vCPUs (Intel Xeon).", "Together these used 47 vCPU-minutes."]}}